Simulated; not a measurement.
{"formula": "VOF2", "space_group": "P1", "property": "refractive index and optical absorption", "method": {"name": "r²SCAN+U by independent particles, moved to HSE06's gap, without excitons, local fields, phonons or spin–orbit coupling", "program": "dft", "known_error": "We have no test on magnets, and in our tests on 54 other crystals with direct gaps over 1.2 eV, it missed the refractive index measured below the gap by 3% on average."}, "notes": ["In a magnet one shift for all transitions is crude, and those within an ion's own shell, which colour many such crystals, are missing.", "HSE06 can hold up moments and open a false gap in a compound that is really a metal, as many with one d electron or a mixed valence are.", "The onsets share the error of HSE06's gap. In our tests on seven magnetic oxides of Ti or V, HSE06's gap was 0.9 to 2.2 eV wider than the measured one.", "Coordinates of k are in the reciprocal axes of the conventional cell.", "The remaining notes are on the crystal's structure and ground state.", "In our tests on five chlorides and bromides, the gap in r²SCAN with a U was up to 1.5 eV too narrow. We have tested no fluoride, whose gap may be several eV too narrow.", "r²SCAN+U can choose the wrong magnetic order, or give one to a crystal that really has none."], "caution": "The crystal's structure or ground state is in some doubt; see the notes after the results.", "structure": {"cell": {"a": 5.121, "b": 5.12, "c": 13.101, "alpha": 89.46, "beta": 89.8, "gamma": 60.45}, "sites": [["V", "1a", 0, 0, 0], ["V", "1a", 0.0147, 0.9595, 0.4949], ["V", "1a", 0.3048, 0.3315, 0.8373], ["V", "1a", 0.3417, 0.3588, 0.3287], ["V", "1a", 0.6331, 0.6385, 0.6662], ["V", "1a", 0.693, 0.6684, 0.1625], ["O", "1a", 0.0876, 0.679, 0.4187], ["O", "1a", 0.0996, 0.2494, 0.9134], ["O", "1a", 0.348, 0.74, 0.5876], ["O", "1a", 0.4194, 0.5562, 0.2491], ["O", "1a", 0.5858, 0.4296, 0.7512], ["O", "1a", 0.9014, 0.7495, 0.0879], ["F", "1a", 0.0057, 0.3825, 0.2514], ["F", "1a", 0.249, 0.1001, 0.4227], ["F", "1a", 0.2672, 0.6677, 0.9177], ["F", "1a", 0.3204, 0.9363, 0.0905], ["F", "1a", 0.4218, 1.0027, 0.7434], ["F", "1a", 0.6021, 0.9694, 0.2645], ["F", "1a", 0.6642, 0.2673, 0.4234], ["F", "1a", 0.6775, 0.0667, 0.9126], ["F", "1a", 0.7288, 0.3352, 0.0811], ["F", "1a", 0.7533, 0.9202, 0.5874], ["F", "1a", 0.9235, 0.3355, 0.5871], ["F", "1a", 0.9978, 0.5975, 0.7466]], "relaxed_in": "r²SCAN+U (U = 1 eV on V)", "starting_structure": "a calculated one from the Materials Project"}, "values": {"refractive_index_at_long_wavelengths": 1.98, "electronic_permittivity": 3.9, "refractive_index_at_589_nm": 2.14, "refractive_index_at_589_nm_by_polarisation": {"at 57° from b": 1.89, "at 43° from c": 1.99, "at 47° from c": 2.49}, "birefringence_at_long_wavelengths": 0.43, "birefringence_at_589_nm": 0.603, "abbe_number": null, "onset_of_direct_absorption_at_1_per_μm_eV": 2.67, "onset_above_band_gap_eV": 0.2, "onset_of_direct_absorption_at_10_per_μm_eV": 2.84, "direct_absorption_at_589_nm_per_μm": 0, "efficiency_of_an_ideal_solar_cell_0.5_μm_thick_by_direct_absorption_percent": 9.4}, "ground_state": {"method": "r²SCAN+U", "program": "dft", "energy_above_hull_meV_per_atom": 26, "magnetic_order": "ferromagnetic", "kind_of_order_is_decided_in_this_method": false}, "notes_on_the_results": {"notes": ["Every transition is moved up by 1.23 eV, which makes the least direct gap 2.50 eV, as in HSE06. The band gap in HSE06 is 2.47 eV, and without phonons nothing is absorbed between the two.", "The transition across r²SCAN+U's least direct gap, at the zone-boundary point k = (0.5, 0, 0), is forbidden or nearly so: its Kane energy 2|p|²/m is under 0.01 eV. The first transition at that point whose mean Kane energy is 1 eV or more lies 3.00 eV higher.", "Some polarisation reaches 1 per μm at 2.63 eV, and at 2.74 eV all of them do, a spread of 0.10 eV. The first polarisation lies at 25° from c and the last at 57° from b, 87° apart.", "Up to 10 eV, the mean ε₂, smoothed by 0.1 eV, has peaks of 4.1 at 3.0 eV, 3.5 at 5.5 eV and 3.6 at 6.7 eV.", "The mean index rises by 0.2577 from 656 to 486 nm, for an Abbe number of 4.4, which doesn't count, since the crystal absorbs at or near those wavelengths.", "Sunlight (AM1.5G) offers 6.6 mA/cm² above the band gap of 2.47 eV, of which a film 500 nm thick on a mirror, with no reflection at its front, absorbs 4.7. With only the radiative loss of a perfect absorber with that gap, a film's efficiency would be 9.4%.", "The remaining notes are on the crystal's structure and ground state.", "The crystal lies 26 meV per atom above another structure of this formula, one from our own calculations in space group Cc.", "The magnetic order is undecided, since the lowest states are too close to rank with confidence."]}, "run_times": {"this_property": ["HSE06 single point with band energies (24 atoms, 24 k-points, bands at 7 k-points, spin-polarised): 1.9 min on 16 vCPUs (AMD EPYC).", "r²SCAN+U single point with independent-particle optics (24 atoms, 192 k-points, 199 bands, k·p interpolation between the k-points, spin-polarised): 3.7 min on 16 vCPUs (AMD EPYC).", "r²SCAN+U single point with independent-particle optics (24 atoms, 192 k-points, 1 k-point for the optics, 61 empty bands, spin-polarised): 6.5 min on 16 vCPUs (AMD EPYC).", "Together these used 3.2 vCPU-hours."]}}